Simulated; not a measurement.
{"formula": "Sr8N4S", "space_group": "F-43m", "property": "surface energy and band edges", "of": {"face": "(1 1 1)", "terminations": ["half a plane of Sr, with Sr at 0.25 Å beneath it as cut", "half a plane of Sr, with N at 1.70 Å beneath it as cut"]}, "method": {"name": "r²SCAN+rVV10 on a slab", "program": "dft"}, "notes": ["The cut leaves half of one plane on each side, and a face that ends in a whole plane can have very different values.", "The cut breaks 8.2 Sr–N (2.62 Å) and 1.8 Sr–S (2.80 Å) bonds per nm², for the two new faces together.", "The slab's two sides differ, so its energy and stress are their means, and any pair of numbers is in the order of the terminations.", "The slab is bare and stoichiometric. A learned potential (PET-OMat) chose its cut and starting positions, from which r²SCAN+rVV10 relaxed it, with its middle held."], "caution": "Some of these results are doubtful; see the notes after them.", "values": {"mean_surface_energy_J_per_m2": null, "ionisation_energy_eV": null, "electron_affinity_eV": null}, "structure": {"cell": {"a": 11.255}, "sites": [["Sr", "16e", 0.1434, 0.1434, 0.1434], ["Sr", "16e", 0.6088, 0.6088, 0.6088], ["N", "16e", 0.3766, 0.3766, 0.3766], ["S", "4a", 0, 0, 0]], "relaxed_in": "r²SCAN+rVV10", "starting_structure": "a calculated one from the Alexandria database", "slab": {"atoms": 52, "thickness_A": 13.0, "surface_cell": {"a": 7.96, "b": 13.78, "gamma": 90.0}}}, "ground_state": {"method": "r²SCAN+rVV10", "program": "dft", "energy_above_hull_meV_per_atom": 70, "magnetic_order": "none"}, "notes_on_the_results": {"notes": ["Those differ slightly, which adds to the error of any difference between the runs, and can by itself fail a check.", "More than 3.5 Å below the face, neighbouring atoms move 0.6 Å against each other as the slab relaxes, so it may no longer be a piece of this crystal. So its figures are unreliable, and none is given as a value.", "The remaining notes are on the crystal's structure and ground state.", "At its size, the gap in r²SCAN+rVV10 is typically 20 to 40% too narrow, by our tests, and can be under half the real one."], "on_the_method": {"known_error": "None applies, since it gives no value."}}, "run_times": {"this_property": ["The learned potential PET-OMat, first guess at the structure, which DFT may not use (13 atoms): 7 s on 4 vCPUs (Intel Xeon).", "The learned potential PET-OMat, screening and relaxations of candidate slabs, 3 runs (at most 128 atoms): from 86 s (1 face) to 6.0 min (7 faces) on 16 vCPUs (AMD EPYC), summing to 11 min.", "r²SCAN+rVV10 relaxation in a fixed cell, 11 runs (cell with vacuum): from 14 s (26 atoms, 9 k-points, 4 steps) to 4.4 min (52 atoms, 15 k-points, 4 steps) on 16 vCPUs, summing to 18 min.", "r²SCAN+rVV10 single point, 18 runs: from 19 s (26 atoms, 49 k-points, cell with vacuum) to 4.2 min (78 atoms, 28 k-points, cell with vacuum) on 16 vCPUs, summing to 32 min.", "r²SCAN+rVV10 single point, 3 runs: from 23 s (26 atoms, 9 k-points, cell with vacuum) to 72 s (13 atoms, 160 k-points) on 4 vCPUs (Intel Xeon), summing to 2.6 min.", "r²SCAN+rVV10 single point (39 atoms, 49 k-points, cell with vacuum): 60 s on 16 vCPUs (AMD EPYC).", "HSE06 single point with band energies (13 atoms, 4×4×4 k-mesh, bands at 2 k-points): 38 s on 16 vCPUs (AMD EPYC).", "r²SCAN+rVV10 single point with band energies (13 atoms, 4×4×4 k-mesh, bands at 1 k-point): 11 s on 4 vCPUs (Intel Xeon).", "r²SCAN+rVV10 single point with band energies (78 atoms, 28 k-points, bands at 15 k-points, cell with vacuum): 5.3 min on 16 vCPUs (AMD EPYC).", "HSE06 single point (26 atoms, 9 k-points, cell with vacuum): 7.8 min on 16 vCPUs (Intel Xeon).", "HSE06 single point, 2 runs (52 atoms, cell with vacuum): 2.2 min (6 k-points) and 3.1 min (9 k-points) on 16 vCPUs (AMD EPYC).", "Together these used 22 vCPU-hours.", "These runs were for 4 cuts of its faces together."]}}